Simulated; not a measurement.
{"material": "amorphous Be₀.₆Ge₀.₄O₁.₂N₀.₁₃ on InAs", "family": "amorphous insulators on silicon, germanium and other cubic channels", "design": {"channel": "InAs", "host": "Be", "guest": "Ge", "share": 0.4, "nitrogen": 0.1}, "what": "one periodic stack of amorphous Be₀.₆Ge₀.₄O₁.₂N₀.₁₃ and InAs(001), with two interfaces", "formula": "Be51In48As40Ge34N12O113", "method": "A stack is periodic, with two abrupt interfaces on InAs(001), and has no native oxide, interlayer, hydrogen or fixed charge. Both of the channel's faces end in In. The insulator has just enough extra anions to take the electrons of the faces' cut bonds. The insulator was melted and quenched between the faces by the learned potential PET-MAD, with every mass set to 25 u, under restraints that keep the channel whole, its back bonds free of anions, the anions apart and the film unpolarised. Then r²SCAN relaxed it for up to about eight steps at one k-point, with the channel's inner planes held, and lined up the two sides by the potentials at their atoms. The insulator's edges are medians over 6 cells of the glass alone, which PET-MAD quenched and r²SCAN relaxed. They are from PBE0 with 1/ε∞ of exact exchange, in one snapshot of PET-MAD's zero-point and 300 K vibrations. The channel's edges are HSE06's at r²SCAN's lattice, with the valence edge raised as spin–orbit coupling raises r²SCAN's. The code is our DFT code, but for the channel's lattice and spin–orbit shift and the glass's ε∞, which are VASP's.", "check_against_measurements": {"summary": "This method failed its check, against internal photoemission from one group on 12 channels and photoemission from seven groups on silicon. Between channels, a change in the insulator's conduction edge over the channel's valence edge was 0.68 eV off (root mean square), where 0.5 was allowed and predicting no change gives 0.70. A change of insulator was 0.69 eV off for electrons, against 0.64, and 0.87 for holes, against 0.92. Without silica, both were about twice as far off as predicting no change. Against internal photoemission, the conduction edges of insulators other than silica lay 0.5 eV too low on silicon, on average, and 0.5 eV too high on germanium. Barriers for holes were 0.7 eV too high on average, and Al₂O₃'s and HfO₂'s on silicon 0.9 to 2.3 eV too high. Nine of the alloy channels weren't compared, SiGe among them. The channel's gap, which the barrier for electrons subtracts, is unchecked, as are the density, the permittivity and the bonds.", "properties": {}}, "caveats": ["The potential feels no long-range field, and it sets where the ions near the interface end up, and so the interface's dipole. Melting eight pairs again in r²SCAN moved their mean barriers by up to 0.7 eV, and the standard errors leave that out.", "A stack has a gap if r²SCAN gives it over 0.3 eV at its one k-point. The others are averaged in, and the mean is unsound if they are the majority.", "By our own rule, a cell is partly crystallised if its cations' strongest Bragg peak is over half a perfect crystal's. Glassy ones have 0.15 to 0.4 of it, and some lie between.", "The hybrid's gaps of these glasses can miss those of real films by about 2 eV either way. Silica's is 9.9 eV against a measured 8.9 (Afanas'ev and Stesmans, 2000)."], "this_stack": {"electron_barrier_ev": 3.003, "hole_barrier_ev": 2.698, "r2scan_gap_at_one_k_point_ev": 1.192}, "mean_of_all_stacks": {"electron_barrier_ev": 2.622, "hole_barrier_ev": 3.079, "percent_with_a_gap": 80.0}, "partly_crystallised": false, "strongest_bragg_peak_of_the_cations": 0.127, "mean_atom_of_the_channel_faces": {"bonds_to_insulator_anions": 2.25, "bonds_to_insulator_cations": 0.375, "bonds_along_the_face": 0.0, "share_with_under_four_bonds": 0.125}, "largest_force_left_ev_angstrom": 0.122, "quench_ps": 14.7, "structure_from_learned_potential": {"lattice_angstrom": [[12.219, 0.0, 0.0], [0.0, 12.219, 0.0], [0.0, 0.0, 33.523]], "sites_fractional": [["In", 0.9573, 0.0177, 0.4697], ["In", 0.2791, 0.2676, 0.4565], ["In", 0.0051, 0.5061, 0.4537], ["In", 0.2423, 0.7997, 0.4618], ["In", 0.4718, 0.0171, 0.4555], ["In", 0.6963, 0.2105, 0.4451], ["In", 0.4828, 0.4753, 0.4518], ["In", 0.7512, 0.7669, 0.4455], ["As", 0.1333, 0.3785, 0.4118], ["As", 0.3622, 0.1307, 0.403], ["As", 0.1068, 0.8983, 0.4143], ["As", 0.3611, 0.6324, 0.4179], ["As", 0.6224, 0.3776, 0.4055], ["As", 0.8657, 0.1228, 0.4096], ["As", 0.6092, 0.8888, 0.4091], ["As", 0.8782, 0.6259, 0.4075], ["In", 0.0022, 0.2532, 0.3656], ["In", 0.2408, 0.9933, 0.363], ["In", 0.0067, 0.7553, 0.3655], ["In", 0.2534, 0.5066, 0.3653], ["In", 0.4977, 0.248, 0.3613], ["In", 0.7448, 0.9944, 0.3629], ["In", 0.4948, 0.7468, 0.367], ["In", 0.7547, 0.5042, 0.3627], ["As", 0.125, 0.125, 0.3189], ["As", 0.375, 0.375, 0.3189], ["As", 0.125, 0.625, 0.3189], ["As", 0.375, 0.875, 0.3189], ["As", 0.625, 0.125, 0.3189], ["As", 0.875, 0.375, 0.3189], ["As", 0.625, 0.625, 0.3189], ["As", 0.875, 0.875, 0.3189], ["In", 0.0, 0.0, 0.2734], ["In", 0.25, 0.25, 0.2734], ["In", 0.0, 0.5, 0.2734], ["In", 0.25, 0.75, 0.2734], ["In", 0.5, 0.0, 0.2734], ["In", 0.75, 0.25, 0.2734], ["In", 0.5, 0.5, 0.2734], ["In", 0.75, 0.75, 0.2734], ["As", 0.125, 0.375, 0.2278], ["As", 0.375, 0.125, 0.2278], ["As", 0.125, 0.875, 0.2278], ["As", 0.375, 0.625, 0.2278], ["As", 0.625, 0.375, 0.2278], ["As", 0.875, 0.125, 0.2278], ["As", 0.625, 0.875, 0.2278], ["As", 0.875, 0.625, 0.2278], ["In", 0.0, 0.25, 0.1822], ["In", 0.25, 0.0, 0.1822], ["In", 0.0, 0.75, 0.1822], ["In", 0.25, 0.5, 0.1822], ["In", 0.5, 0.25, 0.1822], ["In", 0.75, 0.0, 0.1822], ["In", 0.5, 0.75, 0.1822], ["In", 0.75, 0.5, 0.1822], ["As", 0.125, 0.125, 0.1367], ["As", 0.375, 0.375, 0.1367], ["As", 0.125, 0.625, 0.1367], ["As", 0.375, 0.875, 0.1367], ["As", 0.625, 0.125, 0.1367], ["As", 0.875, 0.375, 0.1367], ["As", 0.625, 0.625, 0.1367], ["As", 0.875, 0.875, 0.1367], ["In", 0.0012, 0.0022, 0.0906], ["In", 0.2534, 0.25, 0.0907], ["In", 0.9963, 0.506, 0.0935], ["In", 0.2576, 0.7407, 0.0938], ["In", 0.5041, 0.9995, 0.0915], ["In", 0.7523, 0.2499, 0.0923], ["In", 0.5058, 0.4909, 0.0914], ["In", 0.7525, 0.7507, 0.0901], ["As", 0.1209, 0.3825, 0.0492], ["As", 0.3858, 0.1259, 0.0422], ["As", 0.1337, 0.8671, 0.0522], ["As", 0.3745, 0.6117, 0.0467], ["As", 0.6364, 0.3764, 0.0436], ["As", 0.8757, 0.131, 0.0454], ["As", 0.6453, 0.8943, 0.0453], ["As", 0.8689, 0.6144, 0.0449], ["In", 0.9711, 0.2871, 0.0047], ["In", 0.2774, 0.9664, 0.0077], ["In", 0.99, 0.7558, 0.0093], ["In", 0.2165, 0.5206, 0.002], ["In", 0.5682, 0.1987, 0.0073], ["In", 0.7829, 0.9976, 0.9911], ["In", 0.511, 0.7505, 0.0164], ["In", 0.7492, 0.4981, 0.9893], ["O", 0.2416, 0.9124, 0.848], ["Be", 0.4431, 0.651, 0.8349], ["Ge", 0.0622, 0.5146, 0.7731], ["Ge", 0.9358, 0.0309, 0.6399], ["Be", 0.9153, 0.8568, 0.7314], ["Be", 0.7051, 0.4644, 0.9054], ["Ge", 0.6422, 0.7005, 0.9454], ["Be", 0.6719, 0.7399, 0.8357], ["Ge", 0.5477, 0.4588, 0.7136], ["O", 0.872, 0.9039, 0.8939], ["O", 0.6891, 0.7572, 0.7817], ["O", 0.9084, 0.6695, 0.9102], ["O", 0.5427, 0.8376, 0.7252], ["O", 0.0181, 0.7541, 0.6234], ["Be", 0.049, 0.4945, 0.6664], ["O", 0.4585, 0.3267, 0.8356], ["O", 0.6021, 0.0573, 0.588], ["O", 0.2579, 0.3736, 0.8672], ["O", 0.9042, 0.2655, 0.7169], ["O", 0.8346, 0.0845, 0.6731], ["O", 0.3962, 0.8737, 0.4781], ["O", 0.379, 0.542, 0.8459], ["O", 0.4225, 0.9381, 0.8805], ["Be", 0.1422, 0.126, 0.6728], ["O", 0.6535, 0.6555, 0.9959], ["Ge", 0.8518, 0.1325, 0.5503], ["Ge", 0.203, 0.5629, 0.5905], ["O", 0.7149, 0.8539, 0.5841], ["Be", 0.1636, 0.9384, 0.6329], ["O", 0.7486, 0.6473, 0.8547], ["O", 0.9987, 0.9288, 0.5211], ["Be", 0.7347, 0.5722, 0.594], ["Ge", 0.5263, 0.1789, 0.5914], ["O", 0.1013, 0.5523, 0.6286], ["O", 0.9423, 0.7632, 0.6994], ["N", 0.9386, 0.166, 0.5087], ["Ge", 0.0635, 0.2782, 0.6229], ["O", 0.6761, 0.3804, 0.9416], ["Be", 0.7655, 0.0137, 0.7612], ["Ge", 0.1629, 0.4614, 0.901], ["Be", 0.7781, 0.9599, 0.6842], ["O", 0.8392, 0.4676, 0.8914], ["Be", 0.053, 0.5079, 0.5342], ["Be", 0.9461, 0.6514, 0.5325], ["Be", 0.1458, 0.7806, 0.6126], ["O", 0.2519, 0.8944, 0.7278], ["Ge", 0.2665, 0.141, 0.6064], ["Be", 0.3338, 0.8427, 0.8802], ["Be", 0.256, 0.145, 0.5224], ["O", 0.898, 0.4138, 0.9717], ["O", 0.9944, 0.6457, 0.7719], ["Be", 0.6259, 0.8498, 0.7602], ["Be", 0.4926, 0.3845, 0.534], ["Be", 0.1788, 0.2849, 0.9483], ["N", 0.4111, 0.9754, 0.7908], ["Be", 0.7759, 0.7368, 0.5699], ["Be", 0.7219, 0.934, 0.8178], ["O", 0.3383, 0.7345, 0.8473], ["O", 0.2175, 0.055, 0.645], ["Ge", 0.21, 0.2147, 0.7524], ["O", 0.6727, 0.4, 0.7289], ["O", 0.7456, 0.1457, 0.7559], ["Ge", 0.0417, 0.9353, 0.9498], ["O", 0.015, 0.4423, 0.8162], ["Be", 0.9035, 0.3944, 0.9253], ["Ge", 0.9379, 0.6204, 0.7157], ["O", 0.0382, 0.3677, 0.6621], ["O", 0.5666, 0.1518, 0.4765], ["O", 0.5726, 0.909, 0.5202], ["O", 0.3266, 0.5333, 0.6127], ["O", 0.2999, 0.7885, 0.9222], ["Ge", 0.019, 0.2818, 0.8117], ["O", 0.8826, 0.1059, 0.8623], ["Be", 0.3447, 0.8226, 0.6576], ["N", 0.0776, 0.8203, 0.9174], ["O", 0.1464, 0.8956, 0.5856], ["O", 0.2897, 0.5157, 0.6956], ["N", 0.5077, 0.4924, 0.6606], ["N", 0.4071, 0.7107, 0.6716], ["O", 0.4988, 0.7168, 0.9461], ["Ge", 0.742, 0.3073, 0.6099], ["O", 0.8125, 0.6632, 0.6091], ["Be", 0.6833, 0.4121, 0.7734], ["O", 0.7649, 0.2449, 0.5638], ["O", 0.8422, 0.2879, 0.6434], ["Be", 0.8828, 0.2217, 0.8763], ["O", 0.0151, 0.0527, 0.9193], ["O", 0.3735, 0.8486, 0.5659], ["Be", 0.5598, 0.2299, 0.6761], ["Ge", 0.475, 0.7078, 0.7191], ["N", 0.5982, 0.2762, 0.6264], ["O", 0.165, 0.0088, 0.9633], ["O", 0.0427, 0.9438, 0.6575], ["O", 0.4917, 0.3005, 0.7025], ["Ge", 0.5483, 0.4222, 0.6175], ["O", 0.8558, 0.8974, 0.6455], ["O", 0.2057, 0.5278, 0.7777], ["O", 0.5618, 0.6654, 0.8345], ["Ge", 0.7119, 0.2435, 0.9299], ["Ge", 0.2664, 0.5977, 0.7375], ["O", 0.669, 0.9047, 0.6648], ["O", 0.8529, 0.8759, 0.4728], ["N", 0.4074, 0.1418, 0.6211], ["O", 0.0902, 0.2214, 0.9683], ["O", 0.4792, 0.6875, 0.5188], ["O", 0.9323, 0.5621, 0.6631], ["O", 0.3438, 0.2587, 0.7681], ["Ge", 0.9582, 0.783, 0.8866], ["O", 0.1059, 0.2072, 0.8452], ["Be", 0.2472, 0.8034, 0.8245], ["Be", 0.9812, 0.3601, 0.7054], ["O", 0.6717, 0.6422, 0.474], ["N", 0.6802, 0.1361, 0.9653], ["O", 0.6903, 0.8612, 0.8521], ["Be", 0.0272, 0.7576, 0.7971], ["O", 0.1679, 0.7617, 0.7942], ["O", 0.6448, 0.2286, 0.8816], ["O", 0.226, 0.8322, 0.6462], ["Ge", 0.3581, 0.9984, 0.8402], ["O", 0.5667, 0.1063, 0.6783], ["O", 0.4406, 0.918, 0.6618], ["O", 0.1684, 0.4832, 0.5507], ["O", 0.1691, 0.23, 0.5053], ["O", 0.0066, 0.4029, 0.5068], ["O", 0.163, 0.6877, 0.7172], ["O", 0.3713, 0.6827, 0.7565], ["O", 0.7618, 0.0344, 0.5284], ["Ge", 0.2318, 0.2262, 0.8667], ["O", 0.2027, 0.7029, 0.5811], ["Ge", 0.4358, 0.0618, 0.6672], ["Be", 0.2495, 0.8165, 0.5612], ["O", 0.855, 0.261, 0.9188], ["O", 0.4819, 0.4423, 0.5741], ["O", 0.3971, 0.8618, 0.9876], ["O", 0.8688, 0.7482, 0.5375], ["Be", 0.4178, 0.3277, 0.7381], ["Be", 0.6509, 0.2007, 0.7789], ["Be", 0.2923, 0.6205, 0.8615], ["N", 0.5801, 0.6089, 0.7243], ["O", 0.0058, 0.2859, 0.5756], ["Be", 0.815, 0.6045, 0.8908], ["Ge", 0.6015, 0.3302, 0.8479], ["Ge", 0.0366, 0.27, 0.5231], ["N", 0.1941, 0.6008, 0.8922], ["Ge", 0.3143, 0.0049, 0.7518], ["Ge", 0.1746, 0.7133, 0.9275], ["N", 0.0162, 0.4856, 0.7225], ["O", 0.0263, 0.6089, 0.5011], ["Be", 0.7467, 0.8627, 0.8925], ["O", 0.2306, 0.0924, 0.5609], ["O", 0.1949, 0.8341, 0.5182], ["O", 0.6886, 0.523, 0.7946], ["O", 0.2194, 0.1949, 0.917], ["O", 0.711, 0.5818, 0.9279], ["Ge", 0.9583, 0.6256, 0.6162], ["Be", 0.8864, 0.0858, 0.8173], ["O", 0.5642, 0.4751, 0.5074], ["O", 0.0185, 0.8582, 0.7594], ["Be", 0.8604, 0.2001, 0.7524], ["O", 0.2103, 0.4098, 0.9482], ["Ge", 0.3793, 0.5713, 0.6582], ["O", 0.9822, 0.7793, 0.8373], ["O", 0.0302, 0.4113, 0.8978], ["O", 0.5357, 0.1571, 0.7921], ["O", 0.3379, 0.151, 0.8424], ["O", 0.9639, 0.5673, 0.5674], ["O", 0.6731, 0.3115, 0.8025], ["Be", 0.8566, 0.2101, 0.679], ["Be", 0.4253, 0.2219, 0.8054], ["Be", 0.9672, 0.8284, 0.6571], ["O", 0.031, 0.1535, 0.6486], ["Be", 0.7389, 0.8721, 0.6297], ["O", 0.9078, 0.3097, 0.8459], ["Ge", 0.6621, 0.9639, 0.5555], ["O", 0.6374, 0.9628, 0.7805], ["Be", 0.4031, 0.7988, 0.9486], ["Be", 0.1174, 0.1186, 0.9409], ["O", 0.6793, 0.6369, 0.5599], ["O", 0.5049, 0.2472, 0.5456], ["Ge", 0.6904, 0.6278, 0.7579], ["O", 0.2055, 0.2701, 0.6157], ["O", 0.4183, 0.3405, 0.4864], ["Be", 0.3729, 0.4205, 0.8458], ["O", 0.9387, 0.1752, 0.7885], ["O", 0.8134, 0.9316, 0.728], ["Be", 0.6537, 0.5691, 0.8389], ["O", 0.6271, 0.46, 0.8671], ["Ge", 0.451, 0.8279, 0.5248], ["Be", 0.9374, 0.4281, 0.8608], ["O", 0.365, 0.0838, 0.7125], ["Ge", 0.1486, 0.8088, 0.7444], ["O", 0.1752, 0.2088, 0.7033], ["O", 0.2048, 0.0818, 0.7726], ["Be", 0.5312, 0.0324, 0.7858], ["N", 0.9332, 0.9049, 0.984], ["O", 0.1151, 0.3079, 0.7725], ["O", 0.4443, 0.4439, 0.7504], ["O", 0.8033, 0.6062, 0.7288], ["O", 0.7039, 0.8223, 0.9329], ["Be", 0.923, 0.0199, 0.8901], ["Be", 0.5564, 0.8875, 0.6811], ["O", 0.8239, 0.99, 0.8026], ["O", 0.142, 0.6593, 0.9756], ["Be", 0.1058, 0.9001, 0.5417], ["Ge", 0.6017, 0.6124, 0.5171], ["Be", 0.4673, 0.2124, 0.5011], ["Be", 0.9043, 0.8484, 0.5134], ["O", 0.3595, 0.1369, 0.4962], ["O", 0.7011, 0.4517, 0.6054], ["O", 0.9052, 0.0591, 0.5903]]}, "structure_after_r2scan": {"lattice_angstrom": [[12.219, 0.0, 0.0], [0.0, 12.219, 0.0], [0.0, 0.0, 33.523]], "sites_fractional": [["In", 0.9588, 0.0109, 0.4698], ["In", 0.2705, 0.2587, 0.4516], ["In", 0.005, 0.5008, 0.453], ["In", 0.2422, 0.7865, 0.4619], ["In", 0.4706, 0.0167, 0.4603], ["In", 0.6994, 0.2095, 0.4473], ["In", 0.478, 0.4666, 0.4511], ["In", 0.7475, 0.7626, 0.4463], ["As", 0.1295, 0.3759, 0.4092], ["As", 0.3655, 0.1203, 0.4029], ["As", 0.1073, 0.8935, 0.4152], ["As", 0.3613, 0.6278, 0.4181], ["As", 0.6247, 0.3752, 0.4061], ["As", 0.8647, 0.1197, 0.4102], ["As", 0.607, 0.8888, 0.4111], ["As", 0.876, 0.6234, 0.4083], ["In", 0.997, 0.2486, 0.3655], ["In", 0.2385, 0.9894, 0.3634], ["In", 0.0046, 0.7536, 0.3663], ["In", 0.2532, 0.506, 0.3649], ["In", 0.4974, 0.2468, 0.3625], ["In", 0.7424, 0.9923, 0.3638], ["In", 0.495, 0.7471, 0.3679], ["In", 0.753, 0.5026, 0.363], ["As", 0.125, 0.125, 0.3189], ["As", 0.375, 0.375, 0.3189], ["As", 0.125, 0.625, 0.3189], ["As", 0.375, 0.875, 0.3189], ["As", 0.625, 0.125, 0.3189], ["As", 0.875, 0.375, 0.3189], ["As", 0.625, 0.625, 0.3189], ["As", 0.875, 0.875, 0.3189], ["In", 0.0, 0.0, 0.2734], ["In", 0.25, 0.25, 0.2734], ["In", 0.0, 0.5, 0.2734], ["In", 0.25, 0.75, 0.2734], ["In", 0.5, 0.0, 0.2734], ["In", 0.75, 0.25, 0.2734], ["In", 0.5, 0.5, 0.2734], ["In", 0.75, 0.75, 0.2734], ["As", 0.125, 0.375, 0.2278], ["As", 0.375, 0.125, 0.2278], ["As", 0.125, 0.875, 0.2278], ["As", 0.375, 0.625, 0.2278], ["As", 0.625, 0.375, 0.2278], ["As", 0.875, 0.125, 0.2278], ["As", 0.625, 0.875, 0.2278], ["As", 0.875, 0.625, 0.2278], ["In", 0.0, 0.25, 0.1822], ["In", 0.25, 0.0, 0.1822], ["In", 0.0, 0.75, 0.1822], ["In", 0.25, 0.5, 0.1822], ["In", 0.5, 0.25, 0.1822], ["In", 0.75, 0.0, 0.1822], ["In", 0.5, 0.75, 0.1822], ["In", 0.75, 0.5, 0.1822], ["As", 0.125, 0.125, 0.1367], ["As", 0.375, 0.375, 0.1367], ["As", 0.125, 0.625, 0.1367], ["As", 0.375, 0.875, 0.1367], ["As", 0.625, 0.125, 0.1367], ["As", 0.875, 0.375, 0.1367], ["As", 0.625, 0.625, 0.1367], ["As", 0.875, 0.875, 0.1367], ["In", 0.0008, 0.0018, 0.0899], ["In", 0.2539, 0.2487, 0.0903], ["In", 0.9976, 0.5045, 0.0927], ["In", 0.2568, 0.7404, 0.0928], ["In", 0.5034, 0.9999, 0.091], ["In", 0.7535, 0.2479, 0.0913], ["In", 0.5052, 0.4908, 0.0909], ["In", 0.7533, 0.7492, 0.0895], ["As", 0.1184, 0.3764, 0.0484], ["As", 0.3827, 0.1238, 0.0411], ["As", 0.1283, 0.8624, 0.0508], ["As", 0.3707, 0.6072, 0.0456], ["As", 0.6336, 0.3732, 0.0432], ["As", 0.8705, 0.1225, 0.0438], ["As", 0.6421, 0.8905, 0.0448], ["As", 0.8667, 0.6099, 0.0443], ["In", 0.9664, 0.2807, 0.0039], ["In", 0.2733, 0.9629, 0.007], ["In", 0.9872, 0.7473, 0.0061], ["In", 0.2129, 0.514, 0.0007], ["In", 0.5648, 0.1959, 0.0061], ["In", 0.7759, 0.9852, 0.9879], ["In", 0.5063, 0.7476, 0.0156], ["In", 0.7459, 0.4929, 0.9887], ["O", 0.237, 0.9014, 0.8469], ["Be", 0.439, 0.6397, 0.8316], ["Ge", 0.0515, 0.5089, 0.7723], ["Ge", 0.9328, 0.0227, 0.6379], ["Be", 0.9088, 0.8476, 0.7295], ["Be", 0.7, 0.4581, 0.905], ["Ge", 0.6412, 0.6973, 0.9458], ["Be", 0.6661, 0.7329, 0.8353], ["Ge", 0.548, 0.4465, 0.7175], ["O", 0.8689, 0.8958, 0.8923], ["O", 0.6888, 0.7509, 0.7815], ["O", 0.9031, 0.6635, 0.9114], ["O", 0.5424, 0.8256, 0.7237], ["O", 0.0195, 0.7451, 0.6219], ["Be", 0.0432, 0.4852, 0.6653], ["O", 0.4538, 0.3153, 0.8361], ["O", 0.6052, 0.0592, 0.5852], ["O", 0.2528, 0.3648, 0.8654], ["O", 0.9004, 0.2546, 0.7159], ["O", 0.832, 0.0737, 0.6719], ["O", 0.393, 0.8671, 0.4778], ["O", 0.3754, 0.5316, 0.8439], ["O", 0.4193, 0.9263, 0.8787], ["Be", 0.1401, 0.1146, 0.6714], ["O", 0.6528, 0.6537, 0.9963], ["Ge", 0.8507, 0.1299, 0.5487], ["Ge", 0.2051, 0.5499, 0.592], ["O", 0.7147, 0.849, 0.5804], ["Be", 0.1634, 0.9286, 0.6322], ["O", 0.7425, 0.6426, 0.8559], ["O", 0.0021, 0.9173, 0.5206], ["Be", 0.7357, 0.5668, 0.594], ["Ge", 0.5246, 0.1774, 0.5904], ["O", 0.0988, 0.5428, 0.6283], ["O", 0.9421, 0.7563, 0.6973], ["N", 0.9407, 0.1601, 0.5077], ["Ge", 0.0622, 0.2699, 0.6224], ["O", 0.6725, 0.3745, 0.9413], ["Be", 0.7592, 0.005, 0.7599], ["Ge", 0.1589, 0.4528, 0.8994], ["Be", 0.7738, 0.9485, 0.682], ["O", 0.8343, 0.4616, 0.891], ["Be", 0.0572, 0.5003, 0.5334], ["Be", 0.9483, 0.642, 0.5312], ["Be", 0.1485, 0.7689, 0.6133], ["O", 0.2465, 0.8851, 0.7267], ["Ge", 0.2646, 0.1336, 0.6053], ["Be", 0.331, 0.8309, 0.8781], ["Be", 0.2578, 0.1391, 0.5217], ["O", 0.8953, 0.4093, 0.971], ["O", 0.9834, 0.6396, 0.7703], ["Be", 0.6264, 0.8409, 0.7583], ["Be", 0.5086, 0.3886, 0.5414], ["Be", 0.1734, 0.2782, 0.9473], ["N", 0.4063, 0.9665, 0.7895], ["Be", 0.776, 0.7287, 0.5672], ["Be", 0.7175, 0.9236, 0.8163], ["O", 0.334, 0.7243, 0.8449], ["O", 0.2181, 0.0451, 0.6438], ["Ge", 0.2037, 0.204, 0.7518], ["O", 0.6777, 0.3936, 0.7299], ["O", 0.7398, 0.1369, 0.7547], ["Ge", 0.0391, 0.9287, 0.9487], ["O", 0.0057, 0.4344, 0.8148], ["Be", 0.8998, 0.3881, 0.9247], ["Ge", 0.9304, 0.6133, 0.7135], ["O", 0.0357, 0.3586, 0.6619], ["O", 0.5669, 0.155, 0.4776], ["O", 0.5677, 0.9106, 0.5186], ["O", 0.3214, 0.5066, 0.6172], ["O", 0.2985, 0.7782, 0.9204], ["Ge", 0.0123, 0.2742, 0.8108], ["O", 0.8756, 0.0979, 0.8616], ["Be", 0.3416, 0.811, 0.6585], ["N", 0.0747, 0.8128, 0.9163], ["O", 0.1506, 0.8829, 0.5851], ["O", 0.2908, 0.5031, 0.7004], ["N", 0.5062, 0.4811, 0.6651], ["N", 0.4027, 0.6975, 0.6728], ["O", 0.4981, 0.7151, 0.946], ["Ge", 0.7441, 0.3004, 0.6091], ["O", 0.8132, 0.6601, 0.6074], ["Be", 0.689, 0.4041, 0.7744], ["O", 0.7661, 0.2455, 0.5616], ["O", 0.8449, 0.2742, 0.6416], ["Be", 0.8777, 0.2138, 0.8759], ["O", 0.0105, 0.0458, 0.9182], ["O", 0.3744, 0.8442, 0.5663], ["Be", 0.5607, 0.2163, 0.6761], ["Ge", 0.4708, 0.6971, 0.7205], ["N", 0.6004, 0.2701, 0.6263], ["O", 0.1613, 0.003, 0.9621], ["O", 0.0407, 0.9361, 0.6553], ["O", 0.4955, 0.2849, 0.7039], ["Ge", 0.5566, 0.4188, 0.6222], ["O", 0.854, 0.8884, 0.6431], ["O", 0.1945, 0.5233, 0.7788], ["O", 0.5584, 0.6551, 0.832], ["Ge", 0.7086, 0.2376, 0.9295], ["Ge", 0.2588, 0.5927, 0.7393], ["O", 0.6659, 0.8913, 0.6617], ["O", 0.8526, 0.8713, 0.4724], ["N", 0.4065, 0.1325, 0.6191], ["O", 0.0857, 0.2143, 0.9678], ["O", 0.479, 0.6837, 0.5196], ["O", 0.9284, 0.5538, 0.6614], ["O", 0.3383, 0.2448, 0.768], ["Ge", 0.9545, 0.7741, 0.8862], ["O", 0.0997, 0.1985, 0.8439], ["Be", 0.2417, 0.7936, 0.8227], ["Be", 0.9764, 0.3505, 0.7047], ["O", 0.6667, 0.6343, 0.4731], ["N", 0.6788, 0.1313, 0.9655], ["O", 0.6842, 0.8547, 0.8516], ["Be", 0.0196, 0.7498, 0.7959], ["O", 0.1597, 0.7549, 0.7928], ["O", 0.6414, 0.222, 0.8815], ["O", 0.2232, 0.8229, 0.6473], ["Ge", 0.3529, 0.9878, 0.839], ["O", 0.5652, 0.0926, 0.6759], ["O", 0.4378, 0.9059, 0.6607], ["O", 0.1718, 0.4755, 0.5507], ["O", 0.1706, 0.2211, 0.5026], ["O", 0.0115, 0.3962, 0.5058], ["O", 0.158, 0.6793, 0.7165], ["O", 0.3659, 0.6756, 0.7582], ["O", 0.76, 0.0342, 0.5253], ["Ge", 0.2255, 0.2174, 0.8654], ["O", 0.2135, 0.6903, 0.5842], ["Ge", 0.4329, 0.0504, 0.6653], ["Be", 0.2524, 0.8049, 0.5621], ["O", 0.8516, 0.2544, 0.9184], ["O", 0.5003, 0.4559, 0.5783], ["O", 0.3912, 0.8574, 0.9866], ["O", 0.8687, 0.7373, 0.5347], ["Be", 0.42, 0.3095, 0.7394], ["Be", 0.6457, 0.1927, 0.7781], ["Be", 0.2887, 0.6104, 0.8592], ["N", 0.5716, 0.5966, 0.7292], ["O", 0.0076, 0.2791, 0.5745], ["Be", 0.8104, 0.5982, 0.8914], ["Ge", 0.5969, 0.3221, 0.8475], ["Ge", 0.0398, 0.2626, 0.5221], ["N", 0.1911, 0.5923, 0.8904], ["Ge", 0.3098, 0.996, 0.7504], ["Ge", 0.1721, 0.705, 0.9257], ["N", 0.0055, 0.4775, 0.7221], ["O", 0.032, 0.6019, 0.5004], ["Be", 0.7434, 0.8565, 0.8914], ["O", 0.2219, 0.0892, 0.5599], ["O", 0.1966, 0.8159, 0.5189], ["O", 0.7, 0.5162, 0.7949], ["O", 0.2125, 0.1879, 0.916], ["O", 0.7062, 0.5763, 0.9282], ["Ge", 0.9578, 0.6178, 0.6148], ["Be", 0.8792, 0.0777, 0.8165], ["O", 0.556, 0.4683, 0.5078], ["O", 0.0106, 0.8518, 0.7581], ["Be", 0.855, 0.1906, 0.7515], ["O", 0.2057, 0.4022, 0.9469], ["Ge", 0.376, 0.5561, 0.6612], ["O", 0.976, 0.7634, 0.8369], ["O", 0.0255, 0.4043, 0.8967], ["O", 0.5314, 0.1477, 0.7918], ["O", 0.3323, 0.1404, 0.8421], ["O", 0.9644, 0.5583, 0.5661], ["O", 0.6696, 0.3027, 0.8023], ["Be", 0.8547, 0.1987, 0.6779], ["Be", 0.4205, 0.2107, 0.8058], ["Be", 0.9663, 0.8202, 0.655], ["O", 0.0299, 0.1431, 0.6465], ["Be", 0.7381, 0.8617, 0.6266], ["O", 0.9025, 0.3015, 0.8458], ["Ge", 0.6625, 0.9627, 0.5531], ["O", 0.6329, 0.954, 0.7789], ["Be", 0.3997, 0.7947, 0.9475], ["Be", 0.1124, 0.1125, 0.9399], ["O", 0.6818, 0.6271, 0.5584], ["O", 0.5008, 0.257, 0.5461], ["Ge", 0.6904, 0.6207, 0.7582], ["O", 0.2047, 0.2619, 0.6166], ["O", 0.408, 0.3292, 0.4784], ["Be", 0.3684, 0.4101, 0.8442], ["O", 0.9315, 0.167, 0.7879], ["O", 0.8052, 0.9209, 0.7263], ["Be", 0.6523, 0.5616, 0.8383], ["O", 0.6235, 0.4527, 0.8664], ["Ge", 0.4491, 0.8239, 0.5245], ["Be", 0.9311, 0.4204, 0.86], ["O", 0.3643, 0.0726, 0.711], ["Ge", 0.1405, 0.8022, 0.7429], ["O", 0.1702, 0.1962, 0.7026], ["O", 0.1987, 0.0703, 0.7713], ["Be", 0.5265, 0.0232, 0.7845], ["N", 0.9296, 0.8986, 0.9829], ["O", 0.1086, 0.2977, 0.7714], ["O", 0.4514, 0.4208, 0.7555], ["O", 0.7921, 0.6131, 0.7229], ["O", 0.7028, 0.8198, 0.9331], ["Be", 0.919, 0.0122, 0.8889], ["Be", 0.554, 0.8745, 0.6792], ["O", 0.8191, 0.9807, 0.8012], ["O", 0.1405, 0.6534, 0.9743], ["Be", 0.1082, 0.8858, 0.5413], ["Ge", 0.5989, 0.6056, 0.5167], ["Be", 0.4631, 0.2173, 0.4998], ["Be", 0.9066, 0.8392, 0.512], ["O", 0.3656, 0.1282, 0.4987], ["O", 0.7083, 0.4472, 0.609], ["O", 0.8953, 0.0517, 0.5888]]}, "definitions": "The barrier for holes is the channel's valence edge less the insulator's, and that for electrons is the insulator's conduction edge less the channel's. By our own rule, the glass's valence edge passes over one filled level for every 20 anions, which in oxides usually puts it 0.2 to 0.7 eV under the highest, and with nitrogen can put it further. Its conduction edge passes over up to as many empty levels that are spread over fewer than ten atoms.", "run_times": ["r²SCAN and HSE06 on the channel's crystal in our DFT code (8 atoms): 52 s on 16 vCPUs (AMD EPYC).", "melt, quench and vibrations of the glass with PET-MAD, 6 runs (133 atoms): 1,301 to 3,089 s each on 4 vCPUs (AMD EPYC, Intel Xeon).", "r²SCAN relaxation of the glass in our DFT code, 6 runs (133 atoms): 210 to 521 s each on 16 vCPUs (AMD EPYC, Intel Xeon).", "levels of the glass in our DFT code, once with HSE06 and twice with dielectric-dependent PBE0, 6 runs (133 atoms): 269 to 486 s each on 16 vCPUs (AMD EPYC, Intel Xeon).", "melt and quench of the insulator on the channel with PET-MAD, 10 runs (298 atoms): 1,606 to 2,785 s each on 16 vCPUs (AMD EPYC).", "r²SCAN relaxation of the stack in our DFT code, 10 runs (298 atoms): 265 to 815 s each on 16 vCPUs (AMD EPYC, Intel Xeon)."]}